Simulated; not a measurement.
{"formula": "Mn2FeRh", "space_group": "I-4m2", "property": "electric field gradients and quadrupole couplings", "method": {"name": "r²SCAN", "program": "dft", "known_error": "In our tests on 74 crystals, none a known magnet or with a U, 83 quadrupole couplings lay typically 10% from the measured ones, but small ones can be far off, and in four salts with nearly degenerate d orbitals Fe's Mössbauer splittings were mostly 1.6 to 3 times too large."}, "notes": ["The gradients are for atoms at rest. Vzz is the tensor's principal value of largest size. A coupling is the size of eQVzz/h, for the isotope's tabulated quadrupole moment Q (Stone, IAEA, INDC(NDS)-0833, 2021). A site's number counts its element's sites in the structure's order.", "The gradients are those of the magnetic state, whose order, uneven filling of the orbitals or slight distortion can give a site a gradient or an asymmetry that the structure's symmetry forbids. Where it makes a site's atoms differ, the largest is given. An NQR line leaves out the hyperfine field of that order, which would split it.", "The remaining notes are on the crystal's structure and ground state.", "r²SCAN puts the magnetic metals Cr, Fe and Co too low in energy beside many of their compounds, so one that has been made can seem unstable, most of all where that element is among its competing phases.", "r²SCAN can give a metal moments that are too large, or that the real one lacks, and can choose the wrong order.", "r²SCAN's large moments on Mn made several metals' volumes over 5% too large in our tests."], "caution": "Some of these results are doubtful; see the notes after them.", "values": {"sites": {"Mn1": {"Vzz_1e21_V_per_m2": -1.27, "asymmetry": 0.0, "Vzz_axis": "along c", "isotope": "55Mn", "quadrupole_coupling_size_MHz": 10.1, "highest_NQR_line_MHz": 3.04}, "Mn2": {"Vzz_1e21_V_per_m2": 3.81, "asymmetry": 0.0, "Vzz_axis": "along c", "isotope": "55Mn", "quadrupole_coupling_size_MHz": 30.4, "highest_NQR_line_MHz": 9.13}, "Fe": {"Vzz_1e21_V_per_m2": -4.18, "asymmetry": 0.0}, "Rh": {"Vzz_1e21_V_per_m2": 3.35, "asymmetry": 0.0}}}, "structure": {"cell": {"a": 3.823, "c": 7.409}, "sites": [["Mn", "2a", 0, 0, 0], ["Mn", "2c", 0, 0.5, 0.25], ["Fe", "2b", 0, 0, 0.5], ["Rh", "2d", 0, 0.5, 0.75]], "relaxed_in": "r²SCAN", "starting_structure": "a calculated one from the Alexandria database"}, "ground_state": {"method": "r²SCAN", "program": "dft", "energy_above_hull_meV_per_atom": 98, "magnetic_order": "ferrimagnetic"}, "notes_on_the_results": {"notes": ["By Löwdin's projections, Mn1's d orbitals hold 5.53 electrons, and dxy + dx²−y² − (dxz + dyz)/2 − dz² is −0.10, with z along the axis of Vzz; Mn2's d orbitals hold 5.61 electrons, and dxy + dx²−y² − (dxz + dyz)/2 − dz² is +0.01, with z along the axis of Vzz. These counts move charge from anions to cations, so they compare only between sites with like neighbours, and to about 0.03 electron. A positive imbalance makes Vzz more positive, but uneven p orbitals, which aren't counted, often outweigh it.", "At Fe and Rh, a coarser mesh of k-points may change the gradient by up to a quarter, or by 0.04 × 10²¹ V/m² where it is small."]}, "run_times": {"this_property": ["r²SCAN single point with electric field gradients, 2 runs (4 atoms, spin-polarised): 56 s (7,776 k-points) and 2.1 min (21,296 k-points) on 16 vCPUs (AMD EPYC).", "r²SCAN single point (4 atoms, 3,888 k-points, spin-polarised): 1.8 min on 4 vCPUs (AMD EPYC).", "Together these used 55 vCPU-minutes."]}}